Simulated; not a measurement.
{"formula": "Na2HfGeSe4", "space_group": "P2/m", "property": "effective masses", "method": {"name": "r²SCAN without spin–orbit coupling or phonons, as the bare bands' conductivity masses, averaged over each edge's carriers at 300 K", "program": "The DFT code and BoltzTraP2 26.3.1", "known_error": "In our tests against HSE06 with spin–orbit coupling, r²SCAN's mean masses were 8% off for the electrons of 12 semiconductors and 13% off for the holes of nine, which were mostly too light."}, "notes": ["A carrier's mass is the harmonic mean over directions.", "The distance to the next band is the least at one k-point, among the states within 0.1 eV of the edge.", "Values are capped at 50 mₑ. A heavier mass is only rough, and the interpolation's noise can make it far too light.", "Coordinates of k are in the reciprocal axes of the conventional cell."], "structure": {"cell": {"a": 6.963, "b": 3.947, "c": 7.165, "beta": 107.78}, "sites": [["Na", "1a", 0, 0, 0], ["Na", "1e", 0.5, 0.5, 0], ["Hf", "1f", 0, 0.5, 0.5], ["Ge", "1g", 0.5, 0, 0.5], ["Se", "2m", 0.2304, 0, 0.7174], ["Se", "2n", 0.246, 0.5, 0.28]], "relaxed_in": "r²SCAN", "starting_structure": "a calculated one from the Alexandria database"}, "values": {"electron_mass_mₑ": 0.58, "electron_masses_by_direction_mₑ": {"along b": 0.24, "along [101]": 1.1, "at 2° from [10−1]": "over 50"}, "electron_density_of_states_mass_mₑ": 1.7, "effective_density_of_conduction_states_at_300_K_per_cm3": 5.4e+19, "conduction_bottom_at": "Γ", "distance_to_the_next_conduction_band_eV": 1.32, "hole_mass_mₑ": 0.59, "hole_masses_by_direction_mₑ": {"at 6° from a": 0.25, "along b": 1.1, "at 6° from the normal to the ab plane": 4.7}, "hole_density_of_states_mass_mₑ": 1.1, "effective_density_of_valence_states_at_300_K_per_cm3": 2.8e+19, "valence_top_at": "zone-boundary point k = (0.5, 0, 0)", "distance_to_the_next_valence_band_eV": 0.94}, "ground_state": {"method": "r²SCAN", "program": "dft", "energy_above_hull_meV_per_atom": 43, "magnetic_order": "none"}, "notes_on_the_results": {"notes": ["Electrons, whose edge lies at Γ: 0.24 mₑ along b, 1.08 along [101] and 59 at 2° from [10−1], with a harmonic mean of 0.58. Their density-of-states mass, with all bands and valleys, is 1.67 mₑ. At the edge's own wavevector, the next band lies 1.67 eV higher. Among the states within 0.1 eV of the edge, that vertical distance falls to about 1.32 eV.", "The remaining notes are on the crystal's structure and ground state.", "At its size, the gap in r²SCAN is typically 20 to 40% too narrow, by our tests, and can be under half the real one."]}, "run_times": {"this_property": ["r²SCAN single point with band energies (8 atoms, 120 k-points, bands at 88 k-points): 19 s on 4 vCPUs (Intel Xeon).", "r²SCAN single point with band energies, 4 runs (8 atoms, 120 k-points): from 6 s (bands at 320 k-points) to 26 s (bands at 282 k-points) on 16 vCPUs, summing to 52 s.", "BoltzTraP2, band interpolation and Boltzmann transport (8 atoms, 2 bands, 592 irreducible k-points): 5 s on 4 vCPUs (Intel Xeon).", "Together these used 15 vCPU-minutes."]}}